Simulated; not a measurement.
{"formula": "ZrV2Pd9", "space_group": "R-3m", "property": "magnetic ground state among collinear orders", "method": {"name": "r²SCAN", "program": "dft", "known_error": "On metals of V to Ni other than oxides and halides in our tests, it told rightly whether a magnet has a net moment or is an antiferromagnet in 82 of 96, made strong magnets' net moments 14% too large on average, and gave moments to 13 of 22 that have no magnetic order. Its competing phases and elements may have used any of our builds. Put on one zero, their energies agreed within 0.13 meV per atom in nine of ten, but about one magnetic run in fifty ended in another state."}, "notes": ["The moments are spins alone, and a site's is that within a sphere whose radius is about 0.4 of its atom's shortest bond.", "A label such as Pd1 counts that element's sites, in the structure's order.", "Plain r²SCAN's moments in the antiferromagnetic metals that we tested were about right where the measured ones are large, but 1 to 2 μB too high where those are about 2 μB or less. Plain r²SCAN also gives moments, small or large, to many metals that have no magnetic order."], "caution": "Some of these results are doubtful; see the notes after them.", "values": {"magnetic_order": "antiferromagnetic", "kind_of_order_is_decided_in_this_method": true, "net_moment_μB_per_formula_unit": 0.0, "site_moments_μB": {"V": [1.88, -1.88], "Pd1": [0.03, -0.03]}, "list_of_orders": [{"order": "the ground state's order (spins opposed in all of the V–V pairs at 3.87 Å and none at 5.62 Å)", "energy_meV_per_magnetic_atom": -63}, {"order": "spins opposed in all of the V–V pairs at 3.87 Å and all at 5.62 Å", "energy_meV_per_magnetic_atom": -58}, {"order": "spins opposed in 2/3 of the V–V pairs at 3.87 Å and 2/3 at 5.62 Å", "energy_meV_per_magnetic_atom": -7.4}, {"order": "parallel spins", "energy_meV_per_magnetic_atom": 0}]}, "structure": {"cell": {"a": 5.553, "c": 20.357}, "sites": [["Zr", "3a", 0, 0, 0], ["V", "6c", 0, 0, 0.2198], ["Pd", "9e", 0.5, 0, 0], ["Pd", "18h", 0.1667, 0.8333, 0.1119]], "relaxed_in": "r²SCAN", "starting_structure": "a calculated one, made by putting other elements into a structure from the Materials Project or the Crystallography Open Database and relaxing it with the learned potential PET-OMat"}, "ground_state": {"method": "r²SCAN", "program": "dft", "energy_above_hull_meV_per_atom": 5}, "notes_on_the_results": {"notes": ["By their coarse meshes of k-points, the list's energies can be several meV off.", "Spins are opposed in all of the V–V pairs at 3.87 Å and in none at 5.55 Å. The spins form (001) layers 2.2 to 4.6 Å apart, two up and two down.", "This is the lowest state found from nine collinear starts. The list's distances and energies, per V, are from rougher runs with fewer k-points, on the structure relaxed from parallel spins. With the two compared states relaxed and with the full k-points, this state lies 63 meV per V below parallel spins. The list leaves out further states, from +4.8 up."]}}